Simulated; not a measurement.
{"formula": "V2PdN", "space_group": "Pmmn", "property": "orbital make-up of the electronic states", "method": {"name": "r²SCAN, with Löwdin's projections of the states", "program": "our DFT code", "known_error": "In our tests on 61 crystals, our DFT code and VASP agreed within 0.05 eV on a centre and 1 point on a share nine times in ten, but another choice of orbitals often changes a share by 10 to 60% of itself, and typically moves a centre by 0.1 eV, or by 0.3 for an early metal's d and 0.7 for a metal's p."}, "notes": ["Our DFT code projects the states on free atoms' orbitals, made orthogonal by Löwdin's method, and our own script averages over energy, so counts and shares are approximate.", "A shell's centre is the mean energy of the middle 80% of its filled states, over all its element's atoms, and its marks are the means around their 10% and 90% points. Its count includes its share of the bonds, so a formally empty shell has one too.", "What a shell has below the lowest energy that is counted, as in the 2s bands of N, O and F, is left out, so its count can be short.", "Energies are from the Fermi level, and states are counted down to −12 eV. A shell may have gaps between its marks, so its centre is a mean and needn't be a level. Weight in a distant band can pull a mark far out, and the centre too.", "Densities of states are of both spins, and are converged to about 5%, except beside narrow peaks and in dips. Those at the Fermi level are averaged over about 0.1 eV, so beside a steep edge they take in its tail.", "The rest of the states lies in shells that aren't named, such as most elements' outer s, or in no orbital, as between the atoms. Most metals' empty p shells aren't projected on, so their neighbours' counts and shares take in part of that weight.", "The remaining notes are on the crystal's structure and ground state.", "r²SCAN can give a metal moments that are too large, or that the real one lacks, and can choose the wrong order."], "values": {"filled_shells": {"V 3d": {"electrons_per_atom": 3.7, "centre_eV": -2.59, "lower_mark_eV": -6.7, "upper_mark_eV": -0.4}, "Pd 4d": {"electrons_per_atom": 9.2, "centre_eV": -3.45, "lower_mark_eV": -4.9, "upper_mark_eV": -1.6}, "N 2p": {"electrons_per_atom": 4.1, "centre_eV": -6.6, "lower_mark_eV": -7.9, "upper_mark_eV": -4.8}}, "states_at_the_fermi_level_per_eV_per_atom": 0.79, "mean_states_per_eV_per_atom_in_ranges_from_the_fermi_level": {"−1.5 to 0 eV": 0.67, "−0.3 to 0 eV": 0.69, "0 to 0.3 eV": 0.85, "0 to 1.5 eV": 1.0}, "shares_at_the_fermi_level_percent": {"V 3d": 77, "Pd 4d": 14, "N 2p": 2, "the rest": 7}, "states_at_the_fermi_level_per_eV_per_atom_of_its_element": {"V 3d": 1.21, "Pd 4d": 0.44, "N 2p": 0.072}}, "structure": {"origin_choice": 2, "cell": {"a": 2.829, "b": 3.966, "c": 8.24}, "sites": [["V", "2a", 0.25, 0.25, 0.0739], ["V", "2a", 0.25, 0.25, 0.7355], ["Pd", "2a", 0.25, 0.25, 0.4125], ["N", "2b", 0.25, 0.75, 0.0986]], "relaxed_in": "r²SCAN", "starting_structure": "a calculated one from the Alexandria database"}, "ground_state": {"method": "r²SCAN", "program": "our DFT code", "energy_above_hull_meV_per_atom": 48, "magnetic_order": "antiferromagnetic"}, "notes_on_the_results": {"notes": ["Within 1.5 eV of the Fermi level the density of states, per eV and atom and averaged over about 0.1 eV, is highest (1.30) at the upper end of that range. Within 1.5 eV of the Fermi level it is lowest (0.54) at −1.30 eV."]}, "run_times": {"this_property": ["Our DFT code, r²SCAN single point with density of states (16 atoms, 351 k-points, 1,564-point k-mesh for the density of states, spin-polarised): 1.7 min on 16 vCPUs (AMD EPYC)."]}}